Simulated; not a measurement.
{"formula": "PbZrO3", "space_group": "Imma", "property": "refractive index and optical absorption", "method": {"name": "r²SCAN by independent particles, moved to HSE06's gap, without excitons, local fields, phonons or spin–orbit coupling", "program": "dft", "known_error": "In our tests on 54 crystals with direct gaps over 1.2 eV, it missed the refractive index measured below the gap by 3% on average, while Abbe numbers were about a quarter too high, and absorption near the edge was often only half the measured."}, "notes": ["If p, d or f levels of Pb form a band edge, spin–orbit coupling mixes them, which can shrink the spread between polarisations.", "The onsets share the error of HSE06's gap. In our tests on 56 compounds of Tl, Pb or Bi, HSE06 without spin–orbit coupling missed the measured gap by 0.5 eV on average, and was usually too wide.", "Coordinates of k are in the reciprocal axes of the conventional cell.", "The remaining notes are on the crystal's structure and ground state.", "The gap in r²SCAN is typically 20 to 30% too narrow, by our tests.", "With spin–orbit coupling a gap in r²SCAN is usually too narrow, so it needn't be nearer the real one than the gap without."], "caution": "Some of these results are doubtful; see the notes after them.", "values": {"refractive_index_at_long_wavelengths": 2.37, "electronic_permittivity": 5.61, "refractive_index_at_589_nm": 2.46, "refractive_index_at_589_nm_by_polarisation": {"along a": 2.44, "along b": 2.48, "along c": 2.47}, "birefringence_at_long_wavelengths": 0.027, "birefringence_at_589_nm": 0.037, "abbe_number": 20, "onset_of_direct_absorption_at_1_per_μm_eV": 3.35, "onset_above_band_gap_eV": 0.22, "onset_of_direct_absorption_at_10_per_μm_eV": 4.45, "direct_absorption_at_589_nm_per_μm": 0, "efficiency_of_an_ideal_solar_cell_0.5_μm_thick_by_direct_absorption_percent": 1.7}, "measured": ["Measured on PbZrO3 (Pbam): electronic permittivity 4.8.", "Measured on PbZrO3 (Pbam): refractive index 2.16 (at 589 nm, least principal value).", "Measured on PbZrO3 (Pbam): refractive index 2.18 (at 589 nm, middle principal value).", "Measured on PbZrO3 (Pbam): refractive index 2.2 (at 589 nm, greatest principal value)."], "structure": {"cell": {"a": 5.857, "b": 8.196, "c": 5.897}, "sites": [["Pb", "4e", 0, 0.25, 0.481], ["Zr", "4a", 0, 0, 0], ["O", "4e", 0, 0.25, 0.9249], ["O", "8g", 0.25, 0.0455, 0.25]], "relaxed_in": "r²SCAN", "starting_structure": "a calculated one from the Open Quantum Materials Database"}, "ground_state": {"method": "r²SCAN", "program": "dft", "energy_above_hull_meV_per_atom": 47, "magnetic_order": "none"}, "notes_on_the_results": {"notes": ["Every transition is moved up by 0.59 eV, which makes the least direct gap 3.29 eV, as in HSE06. The band gap in HSE06 is 3.13 eV, and without phonons nothing is absorbed between the two.", "The transition across r²SCAN's least direct gap, at the zone-boundary point k = (0, 1, 0), is allowed: its Kane energy 2|p|²/m is 2.75 eV, as a mean over polarisations (0.00 along a, 8.3 along b and 0.00 along c).", "Some polarisation reaches 1 per μm at 3.29 eV, and at 4.20 eV all of them do, a spread of 0.90 eV. By axis, it is first reached at 4.20 eV along a, 3.29 eV along b and 4.16 eV along c.", "Up to 10 eV, the mean ε₂, smoothed, has a peak of 10 at 7.4 eV.", "Sunlight (AM1.5G) offers 1.2 mA/cm² above the band gap of 3.13 eV, of which a film 500 nm thick on a mirror, with no reflection at its front, absorbs 0.7 by direct transitions. With only the radiative loss of a perfect absorber with that gap, a film's efficiency would be 1.7%.", "Spin–orbit coupling, which is left out, narrows the least direct gap by 0.31 eV, and may move the onsets by as much. A solar cell's efficiency could be far from this one.", "The remaining notes are on the crystal's structure and ground state.", "Another structure of this formula, a measured one (COD 2003071) in space group Pbam, lies 13 meV per atom below the crystal."]}, "run_times": {"this_property": ["HSE06 single point with band energies (10 atoms, 4×4×4 k-mesh, bands at 1 k-point): 12 s on 16 vCPUs (AMD EPYC).", "r²SCAN single point with independent-particle optics, 2 runs (10 atoms, 5×5×5 k-mesh): 9 s (1 k-point for the optics, 27 empty bands) and 76 s (41 empty bands) on 4 vCPUs (AMD EPYC).", "Together these used 8.9 vCPU-minutes."]}}